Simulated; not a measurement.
{"formula": "RbAsSe2", "space_group": "C2/c", "property": "relaxed structure and formation energy", "method": {"name": "r²SCAN+rVV10", "program": "dft"}, "notes": ["The hull is built from a list of measured and predicted phases of these elements, in the same method. Most of those were relaxed by a learned potential and then loosely by DFT, which in a few left the potential's cell as it was.", "A label such as Rb1 counts that element's sites, in the structure's order.", "The formation energy is relative to bcc Rb, grey As and trigonal Se.", "The gap in r²SCAN+rVV10 is typically 20 to 30% too narrow, by our tests."], "caution": "Some of these results are doubtful; see the notes after them.", "structure": {"cell": {"a": 23.221, "b": 9.885, "c": 9.393, "beta": 102.15}, "sites": [["Rb", "4e", 0, 0.0112, 0.25], ["Rb", "4e", 0, 0.4666, 0.25], ["Rb", "8f", 0.2001, 0.0793, 0.3315], ["As", "8f", 0.1077, 0.2983, 0.6503], ["As", "8f", 0.1523, 0.3574, 0.0479], ["Se", "8f", 0.0569, 0.2774, 0.9952], ["Se", "8f", 0.1031, 0.0803, 0.5586], ["Se", "8f", 0.1494, 0.4061, 0.4608], ["Se", "8f", 0.1958, 0.2804, 0.8469]], "relaxed_in": "r²SCAN+rVV10", "before_relaxation": {"source": "a measured one from the Crystallography Open Database", "space_group": "C2/c", "cell": {"a": 23.311, "b": 9.915, "c": 9.337, "beta": 102.33}, "sites": [["Rb", "4e", 0, 0.0056, 0.25], ["Rb", "4e", 0, 0.4615, 0.25], ["Rb", "8f", 0.1974, 0.078, 0.3272], ["As", "8f", 0.1082, 0.3041, 0.65], ["As", "8f", 0.1541, 0.3594, 0.047], ["Se", "8f", 0.0593, 0.2805, 0.994], ["Se", "8f", 0.102, 0.0882, 0.5572], ["Se", "8f", 0.1504, 0.4072, 0.4615], ["Se", "8f", 0.1958, 0.2835, 0.8447]]}}, "values": {"formation_energy_eV_per_atom": -0.716, "energy_above_hull_meV_per_atom": 0, "cohesive_energy_eV_per_atom": 3.04, "band_gap_eV": 1.9, "gap_is_direct": false, "least_direct_gap_eV": 1.93, "density_g_per_cm3": 4.01, "volume_Å3_per_atom": 32.93, "magnetic_order": "none", "dimensions_of_bonding": 3, "is_polar": false, "nearest_neighbours_Å": {"As–Se": 2.3, "Rb–Se": 3.41}, "neighbours": {"Rb1": "8 Se at 3.41 to 3.97 Å", "Rb2 and Rb3": "6 Se at 3.41 to 3.73 Å and 2 As at 3.68 to 4.03 Å [more As from 4.38 Å]", "As1": "3 Se (1 at 2.31, 1 at 2.44 and 1 at 2.46 Å) and 1 Rb at 3.68 Å", "As2": "3 Se (1 at 2.30, 1 at 2.44 and 1 at 2.47 Å) and 2 Rb at 3.83 and 4.03 Å", "Se1": "1 As at 2.30 Å and 4 Rb at 3.49 to 3.97 Å", "Se2": "1 As at 2.31 Å and 4 Rb (2 at 3.41 and 2 at 3.42 Å)", "Se3": "2 As at 2.44 and 2.47 Å (99° apart) and 3 Rb (1 at 3.63, 1 at 3.66 and 1 at 3.73 Å)", "Se4": "2 As at 2.44 and 2.46 Å (98° apart) and 2 Rb at 3.51 and 3.56 Å"}, "lowest_mixture_of_other_formulas": [{"formula": "RbAs2Se3", "space_group": "Pnma", "share_of_atoms": 0.6, "formation_energy_eV_per_atom": -0.526, "structure_is_by_analogy": true}, {"formula": "Rb3AsSe4", "space_group": "Pnma", "share_of_atoms": 0.4, "formation_energy_eV_per_atom": -0.989, "structure_is_from": "the Materials Project"}], "energy_above_that_mixture_meV_per_atom": -5}, "measured": ["Measured at an unlisted temperature: a = 23.311 Å, b = 9.915 Å, c = 9.337 Å and β = 102.33° (Sheldrick and Häusler, Zeitschrift für anorganische und allgemeine Chemie 561, 139, 1988; COD 1540956). The relaxed volume is the same. In the measured cell, the relaxed fractional coordinates put every atom within 0.09 Å of its measured place.", "Measured: volume 32.94 Å³/atom (diffraction)."], "notes_on_the_results": {"notes": ["DFT reaches this structure both by itself and after a learned potential has taken the relaxation's first steps. No distortion of lower symmetry was looked for, except any that an order of spins or orbitals brings, so the crystal may be unstable against one.", "Through its 3 Se, each As shares corners with 2 As (As–Se–As 98 to 99°). That count leaves out Rb.", "Another structure of this formula, one built by analogy with a form of KAsSe₂, in space group Cc, lies 4 meV per atom above the crystal, which counts as a tie, and has nearly the same volume.", "The relaxed crystal is itself among the listed phases, one from the Materials Project, and the Materials Project or the COD lists a sample in its space group.", "No moments survive from a start with parallel spins.", "The band gap is indirect, from a point near k = (0.46, 0, −0.02) to a point near k = (0.23, 0, 0.41). At their nearest, the two edges' k-points lie 0.29 Å⁻¹ apart. The least direct gap lies at the zone-boundary point k = (1, 0, 0). Here k is in the reciprocal axes of the conventional cell."], "on_the_method": {"known_error": "On compounds with a large volume per atom in our tests, it missed measured formation enthalpies by 0.06 eV per atom and volumes by 1.7% on average. Its competing phases and elements may have used any of our builds. Put on one zero, their energies agreed within 0.13 meV per atom in nine of ten, but about one magnetic run in fifty ended in another state."}}, "run_times": {"relaxation_and_ground_state": ["The learned potential PET-MAD, first guess at the structure, which DFT may not use (32 atoms): 27 s on 4 vCPUs (AMD EPYC).", "r²SCAN+rVV10 single point, 3 runs (32 atoms): from 14 s (9 k-points, spin-polarised) to 24 s (48 k-points) on 16 vCPUs (AMD EPYC), summing to 54 s.", "r²SCAN+rVV10 relaxation, 2 runs (32 atoms, 9 k-points): 18 s (7 steps) and 23 s (9 steps) on 16 vCPUs (AMD EPYC).", "r²SCAN+rVV10 single point with band energies, 3 runs (32 atoms, 9 k-points): from 25 s (bands at 38 k-points) to 26 s (bands at 33 k-points) on 16 vCPUs (AMD EPYC), summing to 77 s.", "Together these used 48 vCPU-minutes."]}}